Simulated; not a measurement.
{"fragment": "cyclo[C(O)CCH2CHCCCH2CH2]", "formula": "C8H7O", "face": "Ir(100)", "about": "Part of a network of reactions for the thermal atomic layer deposition of Ir on itself. The slab was cut from the crystal at rev-vdW-DF2's lattice (a = 3.859 Å), and is 7.7 Å thick, with its lowest 60% of atoms held. In rev-vdW-DF2 its surface energy is 22% above that of the lowest face that was tried, (111). In rev-vdW-DF2's tests of this slab with Cl, CO and an adatom, a finer k-mesh than the energies' moved an energy of adsorption by up to 0.009 eV (0.5%), a wider cell (where the site was the same) by 0.02 eV (0.9%), and more held layers by 0.06 eV (3.3%), where the percentages are of those energies' mean size. This face is as it was cut. A real clean Ir(100) takes on a denser, nearly hexagonal top layer, which many adsorbates undo, and which wasn't calculated.", "method": "Plane-wave PAW DFT. rev-vdW-DF2 made the structures and vibrations, from starts that learned potentials proposed, and r²SCAN+rVV10, optB88-vdW and RPBE are single points on those structures. optB88-vdW is close kin to rev-vdW-DF2, so their agreement shows little, and RPBE has no dispersion, so it binds large fragments too weakly. A star marks what is adsorbed. Each fragment is alone in its cell on a clean face, where a film that grows is crowded and rough. Energies are electronic, with no zero-point energy unless they say so. The slab is Ir80, with its lowest 48 atoms held, in a cell of 1.19 nm² by 25 Å, with a dipole correction. Its k-mesh is 2×2 shifted for structures and 3×3 shifted for energies, which are extrapolated from a Gaussian smearing of 0.2 eV. Each energy had a search for lower electronic states. rev-vdW-DF2's also tested for a magnet, and the other methods have spin only where it found one. Free molecules and solids were relaxed in rev-vdW-DF2 too, in cells and meshes of their own, and each method has one cutoff for them and the slab. Atoms count as bonded within 1.22 times the sum of their covalent radii plus 0.1 Å, and hollows of different stacking aren't told apart. Wavenumbers are with the slab held still, so by the reduced mass the stretch of a bond to one of its atoms is too low, by up to about half where that atom is much the lighter.", "search": "The learned potential PET-MAD relaxed 112 starts, which were made by docking it at random sites. It then tried 96 changes to the lowest. Another learned potential relaxed 144 more starts. DFT relaxed 2 of the proposed structures.", "known_errors": ["Against 9 binding energies of H, O and small molecules on Ru, Rh and Ir, derived from measurements, the mean absolute error was 0.33 eV (29% of the mean size) in rev-vdW-DF2, 0.49 (43%) in r²SCAN+rVV10, 0.33 (29%) in optB88-vdW and 0.29 (25%) in RPBE. In rev-vdW-DF2, all of them were too strong. RPBE's error is mostly that of NH₃ and two alkanes, which it binds too weakly or not at all. In rev-vdW-DF2, 7 differences between them of over 0.2 eV (0.61 on average) were 25% off, and 100% had the right sign. So rev-vdW-DF2 missed our pass mark (0.2 eV and 25%, with differences under 50% off and 85% right in sign). Trends between faces are barely tested. No measured case had a halogen, a precursor or a large ligand, or was on Mo or a compound.", "A random 75 early fragments were searched again, about three times as hard and from another seed. In rev-vdW-DF2 that found a state over 0.1 eV lower (3% of a mean formation energy) in 6 of them, by at most 0.8 eV. The larger ones among them had had about 50 to 65 starts on PET-MAD, where later ones have 112."], "first_starts_that_became_something_else_on_PET-MAD": {"cyclo[C(O)CCHCHCCCH2CH2]* + H*": 2, "[O][C]1[CH2][CH2][C][C][CH]2[CH2][C]12*": 2, "[O][C]1[CH2][CH2][C]2[C][CH][CH2][C]12*": 2, "[O][C]12[C][CH2][CH][C]1[C][CH2][CH2]2*": 1, "others": 3}, "formation_energy_eV": {"reaction": "H2O(g) + 8 CH4(g) → cyclo[C(O)CCH2CHCCCH2CH2]* + 13.5 H2(g)", "rev-vdW-DF2": 6.57, "r²SCAN+rVV10": 7.24, "optB88-vdW": 6.73, "RPBE": 9.96, "range": "3.39 eV, 44% of their mean size (0.67 eV without RPBE)", "signs": "agree"}, "in_rev-vdW-DF2": {"bonded": "O to 2 Ir; C to 1 Ir (×2); C to 2 Ir (×3)", "bonds_to_the_slab_Å": {"O1–Ir(s)": [2.15, 2.19], "C2–Ir(s)": [2.25], "C3–Ir(s)": [2.07, 2.13], "C7–Ir(s)": [2.13], "C9–Ir(s)": [2.16, 2.17], "C10–Ir(s)": [2.04, 2.13]}, "own_bonds_Å": {"O1–C2": 1.38, "C2–C3": 1.45, "C3–C4": 1.55, "C4–C7": 1.55, "C7–C9": 1.46, "C9–C10": 1.44, "C10–C11": 1.53, "C2–C14": 1.52, "C11–C14": 1.55}, "bader_charge_e": -0.92, "bader_charges_e": {"O1": -0.97, "C2": 0.45, "C3": -0.22, "C4": 0.04, "C7": -0.08, "C9": -0.23, "C10": -0.21, "C11": 0.05, "C14": 0.05}, "work_function_eV": {"clean": 5.81, "with_it": 4.75}, "d_band_centre_of_the_bonded_atoms_when_clean_eV": -2.02, "largest_move_of_a_slab_atom_Å": 0.17, "wavenumbers_cm-1": "153 161 191 215 253 293 314 332 384 409 437 463 496 523 559 617 653 700 746 807 817 845 868 929 963 989 1010 1057 1102 1137 1179 1185 1199 1249 1264 1296 1303 1314 1394 1411 1434 2892 2922 2932 2943 2975 2992 3038", "poses_and_their_eV_above_it_on_the_structures_mesh": [["O to 2 Ir; C to 1 Ir (×2); C to 2 Ir (×3)", 0.0], ["O to 1 Ir; C to 1 Ir (×2); C to 2 Ir (×3)", 0.77]], "structure_Å": "O1 0.00 0.00 1.62; C2 -1.23 -0.54 1.97; C3 -2.48 0.12 1.69; C4 -3.71 -0.17 2.60; H5 -4.29 0.77 2.68; H6 -3.35 -0.40 3.62; C7 -4.70 -1.26 2.13; H8 -5.66 -1.26 2.67; C9 -4.22 -2.50 1.53; C10 -2.81 -2.83 1.58; C11 -2.09 -2.78 2.92; H12 -1.58 -3.73 3.09; H13 -2.85 -2.69 3.72; C14 -1.06 -1.63 3.02; H15 -1.09 -1.16 4.02; H16 -0.04 -2.03 2.88; Ir(s) 0.44 -1.36 0.03; Ir(s) 0.37 1.50 0.08; Ir(s) -2.29 -1.34 0.15; Ir(s) -2.41 1.45 0.10; Ir(s) -5.10 -1.19 0.04; Ir(s) -5.05 -3.94 0.14; Ir(s) -2.30 -4.05 0.03"}, "run_times": ["a search for a fragment's poses with the learned potential PET-MAD (96 atoms): 689 s on 16 vCPUs (AMD EPYC).", "relaxations with a learned potential, and not DFT (96 atoms): 28 s on one shared H100.", "rev-vdW-DF2 relaxation of a slab, 3 runs (80 to 96 atoms): 58 to 209 s each on 16 vCPUs (AMD EPYC, Intel Xeon).", "rev-vdW-DF2 single point on a slab, with a search for lower electronic states, 3 runs (80 to 96 atoms): 29 to 1,680 s each on 16 vCPUs (AMD EPYC, Intel Xeon).", "r²SCAN+rVV10 single point on a slab, with a search for lower electronic states, 2 runs (80 to 96 atoms): 193 to 330 s each on 16 vCPUs (AMD EPYC, Intel Xeon).", "optB88-vdW single point on a slab, with a search for lower electronic states, 2 runs (80 to 96 atoms): 49 to 155 s each on 16 vCPUs (AMD EPYC, Intel Xeon).", "RPBE single point on a slab, with a search for lower electronic states, 2 runs (80 to 96 atoms): 56 to 167 s each on 16 vCPUs (AMD EPYC, Intel Xeon).", "rev-vdW-DF2 force constants of an adsorbate by finite differences in the DFT code, 3 runs (96 atoms): 685 to 2,239 s each on 16 vCPUs (AMD EPYC, Intel Xeon)."]}